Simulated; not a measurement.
{"formula": "Ag3NbS4", "space_group": "P-43m", "property": "refractive index and optical absorption", "method": {"name": "r²SCAN+rVV10 by independent particles, moved to HSE06's gap, without excitons, local fields, phonons or spin–orbit coupling", "program": "dft", "known_error": "In our tests on 54 crystals with direct gaps over 1.2 eV, it missed the refractive index measured below the gap by 3% on average, while Abbe numbers were about a quarter too high, and absorption near the edge was often only half the measured."}, "notes": ["The onsets share the error of HSE06's gap. In our tests on nine compounds of Cu with an early transition metal, HSE06 was usually too wide, by 0.3 eV on average, and in two such oxides of Ag it was within 0.25.", "Coordinates of k are in the reciprocal axes of the conventional cell.", "The remaining notes are on the crystal's structure and ground state.", "r²SCAN+rVV10 puts Cu's and Ag's filled d levels too high, so such a compound's gap is typically 0.6 to 1.1 eV too narrow, and can close."], "caution": "Some of these results are doubtful; see the notes after them.", "structure": {"cell": {"a": 5.988}, "sites": [["Ag", "3c", 0, 0.5, 0.5], ["Nb", "1b", 0.5, 0.5, 0.5], ["S", "4e", 0.2741, 0.2741, 0.2741]], "relaxed_in": "r²SCAN+rVV10", "starting_structure": "a calculated one, made by putting other elements into a structure from the Materials Project or the Crystallography Open Database and relaxing it with the learned potential PET-OMat"}, "values": {"refractive_index_at_long_wavelengths": 2.34, "electronic_permittivity": 5.49, "refractive_index_at_589_nm": 2.52, "abbe_number": 8.5, "onset_of_direct_absorption_at_1_per_μm_eV": 2.91, "onset_above_band_gap_eV": 0.35, "onset_of_direct_absorption_at_10_per_μm_eV": 3.1, "direct_absorption_at_589_nm_per_μm": 0, "efficiency_of_an_ideal_solar_cell_0.5_μm_thick_by_direct_absorption_percent": 4.9}, "ground_state": {"method": "r²SCAN+rVV10", "program": "dft", "energy_above_hull_meV_per_atom": 41, "magnetic_order": "none"}, "notes_on_the_results": {"notes": ["Every transition is moved up by 0.72 eV, which makes the least direct gap 2.89 eV, as in HSE06. The band gap in HSE06 is 2.56 eV, and without phonons nothing is absorbed between the two.", "The transition across r²SCAN+rVV10's least direct gap, at a point near k = (0.5, 0.5, 0.33), is forbidden or nearly so: its Kane energy 2|p|²/m is under 0.01 eV. The first transition at that point whose mean Kane energy is 1 eV or more lies 2.28 eV higher.", "Up to 10 eV, the mean ε₂, smoothed, has 6 peaks, of which the lowest in energy and the most prominent are 4.3 at 3.6 eV, 8.1 at 4.2 eV, 8.9 at 5.1 eV and 6.1 at 6.3 eV.", "Sunlight (AM1.5G) offers 5.5 mA/cm² above the band gap of 2.56 eV, of which a film 500 nm thick on a mirror, with no reflection at its front, absorbs 2.4 by direct transitions. With only the radiative loss of a perfect absorber with that gap, a film's efficiency would be 4.9%. With so indirect a gap a real film also absorbs with a phonon's help, as silicon does, and could be far more efficient.", "Spin–orbit coupling, which is left out, narrows the band gap by 0.05 eV, and may move the onsets by as much."]}, "run_times": {"this_property": ["HSE06 single point with band energies (8 atoms, 54 k-points, bands at 3 k-points): 23 s on 16 vCPUs (AMD EPYC).", "r²SCAN+rVV10 single point with independent-particle optics, 2 runs (8 atoms, 5×5×5 k-mesh): 18 s (1 k-point for the optics, 20 empty bands) and 1.9 min (44 empty bands) on 4 vCPUs (AMD EPYC).", "Together these used 15 vCPU-minutes."]}}